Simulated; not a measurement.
{"property": "capture of carriers at a defect's level", "host": "monoclinic HfO₂", "formula": "HfO2", "space_group": "P2_1/c", "defect": "Mg on a site of Hf next to an interstitial Cu", "symbol": "Mg_Hf–Cu_i", "level": "(-2/-3)", "series": ["Capture at the levels of Mg_Hf–Cu_i in monoclinic HfO₂", "Capture at the (-2/-3) level of Mg_Hf in monoclinic HfO₂, alone and with a neighbouring defect", "Capture at the (-2/-3) level of Cu_i in monoclinic HfO₂, alone and with a neighbouring defect"], "method": "Every value is calculated by DFT, and not measured, in our plane-wave PAW DFT code. Each is under its method's name: the screened hybrid HSE06; DD-r²SCAN, which is r²SCAN with a share of 1/ε∞ = 0.22 of unscreened exact exchange; the middle-range hybrid HISS; or plain r²SCAN, whose gap is too narrow. The cell has 144 sites, on r²SCAN's lattice, with one mean-value k-point and smooth cutoffs centred on 510 eV (HSE06 and HISS) and 540 eV (DD-r²SCAN and r²SCAN). Each charge's start came from a search of many sites, shapes and spins in r²SCAN and HSE06, on an earlier build. HSE06 relaxed those starts. To find two states that a downhill path joins, one charge's structure is then given the other charge and relaxed. Each method relaxed both states at those spins, and followed each along the line through the minima, with closed shells kept unpolarised. Lower electronic states were searched for at both minima's structures, and not at the other points. The points take a looser SCF tolerance than the default, which moved a test's energy by under 0.2 meV. Where the carrier leaves its orbital on the defect, the difference of the two curves is extended as a straight line. Levels have Kumagai and Oba's correction (Phys. Rev. B 89, 195205), and count from that method's own band edges. The ions beyond the cell are added, as a second vibration that a point charge displaces, to the relaxation energies, Huang–Rhys factors, light, barriers and cross-sections. Cross-sections follow Alkauskas, Yan and Van de Walle (Phys. Rev. B 90, 075202), on each method's anharmonic curves. All take HSE06's electron–phonon coupling with the bands within 26 meV of the edge, uncorrected for the cell's charge, and a point charge's Sommerfeld factor at HSE06's harmonic mean mass. That analysis is by our own code. There is no spin–orbit coupling, dispersion term, vibrational entropy or narrowing of the gap by vibrations.", "lab_check": {"result": "This kind missed most of the marks that were set before it was compared with measurements. Only its levels passed. The figures are HSE06's, mostly for Si, Ge and GaN, and no gate oxide or silicon nitride was checked.", "levels": "Passed in HSE06 and DD-r²SCAN, and missed in the other two. 55 of 57 were found, and missed by 0.13 eV on average (10% of the gap), and by up to 0.67. DD-r²SCAN's missed by 0.13, HISS's by 0.18 and r²SCAN's by 0.28. Differences within a host missed by 0.14 eV, which is 90% of their mean size, though those over 0.2 eV had the right sign in 93% of pairs. The only three in oxides (Ga₂O₃ and ZnO) were all about 0.4 eV too shallow (34 to 71% of their depth). HSE06's gaps of GaN and AlN are 8% too narrow, and the other hybrids' 5 to 16% too wide. Oxides' gaps may be further off.", "relaxation_energies": "Missed. 20 were too large by 0.17 eV on average (53% of the measured mean), as an offset and not a factor, and the other hybrids' were larger still. In GaN about 0.07 eV of that comes from how the measured ones are defined. Changes within a host were good to 28%, and those over 0.1 eV had the right sign in 96% of pairs. Ten phonon energies were 37% too low, largely as they leave out the ions beyond the cell.", "light": "Missed. All 16 energies were too low, by 0.45 eV on average (17%; DD-r²SCAN's missed by 12% and HISS's by 11%) and by up to 1.3 in ZnO, though changes over 0.2 eV within a host all had the right sign. Ten widths in GaN were within 11% on average, but their order was unreliable.", "cross_sections": "Missed badly. 30 of 44 got a value. The 16 that release under three times their relaxation energy were off by a median factor of 10, and by up to 10⁵. The other 14 were off by a median factor of about 6,000, and by up to 10¹⁰ or more, nearly all too low, as were all 7 at attractive centres.", "barriers": "Missed. The cross-sections' own had a value for only 11, which missed by 0.02 eV on average, or as much as their size. Of the 16 classical barriers on the curves, 8 were under 0.1 eV, and the rest were 0.12 to 2.3 eV. So a high barrier or a small cross-section here doesn't show that the real capture is slow."}, "known_error": "A random sample, of 69 levels of 25 defects, was repeated in HSE06 in a cell about twice as large, at one k-point. In gaps over 2 eV the levels moved by 0.3% of the gap on average, the relaxation energies by 1.5% of their mean and the barriers by 5% of theirs. In narrower gaps those were 1.3%, 7% and 27%, the last mostly in a few cases. Cross-sections typically moved under twofold, but at worst by over 10⁵ (in Ge). By the later, fuller set of those repeats, about one in nine distances between the minima, and one in seven Huang–Rhys factors, moved by 10% or more. Searching 26 crossings in all coordinates changed their barriers by about 20% of their mean, and lowered 5 by over 0.1 eV. In a small cell, VASP's HSE06 repeated 172 sums of the two relaxation energies to 0.3% of their mean in the wider gaps, and to 0.5% in the narrower. In one more it ended in another electronic state, and was 55% higher. A barrier that rests on an extended curve is rough. Searching 61 defects again, with three times the random moves, found a lower state at 7 of their 183 stable charges (4%).", "definitions": "Q is the mass-weighted distance along the straight line from the higher charge's minimum (x = 0) to the lower's (x = 1). A charge's relaxation energy is its energy at the other's structure above its own minimum. Its phonon energy is from the cell's curvature along Q about that minimum, and its Huang–Rhys factor counts the phonons in its relaxation. A barrier on the curves is the least classical energy at which the two states meet, with the carrier at its band's edge. Tunnelling or a crossing off the line can make a real activation energy far lower, and a repulsive centre's field adds to it. Marcus's is (released − λ)²/4λ, for the mean relaxation energy λ, where the two are within twofold. A capture is inverted if it releases more than the final charge's relaxation energy. Light's energies are vertical ones, between the level and that band's edge. They're given where they lie in the gap and both charges keep the carrier on the defect, and don't show that it glows. A width is at half height, for a Gaussian. It takes one vibration along the line for all those in the cell, and so is narrower than they would give wherever soft and stiff ones both take part. A cross-section is for direct capture by many phonons alone, into one final structure, and is the coefficient over √(3kT/m), with the density-of-states mass. It leaves out capture through excited or hydrogen-like states, other vibrations, Auger capture and light, so a real one can be far larger. The carrier is taken to be in its band, though many oxides trap holes by themselves. A host's atom between the sites, with an empty site beside it, has sometimes just swung aside by about 1 Å, with its bonds whole. A small v is a vacancy.", "notes_with_values_in_HSE06_unless_they_name_another_method": ["In this host HSE06 traps a hole with no defect, about 0.11 eV from its band's edge. So a defect binds one only by as much as its level is deeper than that.", "Some of these results are doubtful; see the notes after them."], "band_gap_eV": {"HSE06": 5.72, "DD-r²SCAN": 6.58, "HISS": 6.58, "r²SCAN": 4.59}, "level_above_valence_band_eV": {"HSE06": 5.1, "DD-r²SCAN": 5.63, "HISS": 5.85, "r²SCAN": 4.25}, "distance_between_the_minima_u½Å": {"HSE06": 2.5, "DD-r²SCAN": 2.54, "HISS": 2.59, "r²SCAN": 2.46}, "longest_move_of_an_atom_Å": {"HSE06": 0.14, "DD-r²SCAN": 0.14, "HISS": 0.13, "r²SCAN": 0.14}, "part_of_each_relaxation_energy_from_ions_beyond_the_cell_eV": 0.28, "states": [{"charge": -2, "net_spin_μB": 1, "structure_in_HSE06": "One Mg lies on a 7-fold site of Hf, with 7 O at 2.08 to 2.52 Å and 1 Cu at 2.52 Å. One Cu lies between the sites, with 3 O at 1.92 to 2.39 Å, 1 Mg at 2.52 Å and 3 Hf at 2.60 to 2.79 Å. Those two atoms are 2.52 Å apart.", "relaxation_energy_eV": {"HSE06": 0.99, "DD-r²SCAN": 1.03, "HISS": 1.07, "r²SCAN": 0.93}, "phonon_energy_meV": {"HSE06": 30, "DD-r²SCAN": 30, "HISS": 30, "r²SCAN": 29}, "Huang_Rhys_factor": {"HSE06": 27.0, "DD-r²SCAN": 28.0, "HISS": 29.0, "r²SCAN": 26.0}}, {"charge": -3, "net_spin_μB": 0, "structure_in_HSE06": "One Mg lies 0.30 Å from a 7-fold site of Hf, with 7 O at 2.08 to 2.55 Å and 1 Cu at 2.51 Å. One Cu lies between the sites, with 4 O at 1.94 to 2.51 Å, 1 Mg at 2.51 Å and 3 Hf at 2.57 to 2.76 Å. Those two atoms are 2.51 Å apart.", "relaxation_energy_eV": {"HSE06": 0.92, "DD-r²SCAN": 0.97, "HISS": 1.01, "r²SCAN": 0.82}, "phonon_energy_meV": {"HSE06": 31, "DD-r²SCAN": 32, "HISS": 32, "r²SCAN": 30}, "Huang_Rhys_factor": {"HSE06": 24.0, "DD-r²SCAN": 25.0, "HISS": 26.0, "r²SCAN": 21.0}}], "electron_capture": {"reaction": "Mg_Hf–Cu_i(-2) + e⁻ → Mg_Hf–Cu_i(-3)", "centre": "repulsive", "energy_released_eV": {"HSE06": 0.62, "DD-r²SCAN": 0.95, "HISS": 0.72, "r²SCAN": 0.34}, "barrier_on_the_curves_eV": {"HSE06": 0.03, "DD-r²SCAN": 0.0, "HISS": 0.02, "r²SCAN": 0.08}, "Marcus's_barrier_eV": {"HSE06": 0.03, "DD-r²SCAN": 0.0, "HISS": 0.02, "r²SCAN": 0.08}, "absorbed_light_that_frees_the_carrier_eV": {"HSE06": 1.61, "DD-r²SCAN": 1.98, "HISS": 1.79, "r²SCAN": 1.27}, "direct_multiphonon_cross_section_at_300_K_cm²": {"HSE06": 1.2e-18, "DD-r²SCAN": 3.8e-18, "HISS": 1.5e-18, "r²SCAN": 1.5e-19}, "its_range_among_the_hybrids_in_decades": 0.5, "in_HSE06": {"coupling_eV_per_u½Å": 0.035, "coupling_taken_at": "Mg_Hf–Cu_i(-3)", "Sommerfeld_factor_at_300_K": 0.00016, "coefficient_at_300_K_cm³_per_s": 1.1e-11, "cross_section_cm²": {"150 K": 8.2e-20, "450 K": 4.2e-18}, "its_activation_energy_near_300_K_eV": 0.09}}, "hole_capture": {"reaction": "Mg_Hf–Cu_i(-3) + h⁺ → Mg_Hf–Cu_i(-2)", "centre": "attractive", "energy_released_eV": {"HSE06": 5.1, "DD-r²SCAN": 5.63, "HISS": 5.85, "r²SCAN": 4.25}, "barrier_on_the_curves_eV": {"HSE06": "over 2.5", "DD-r²SCAN": "over 2.5", "HISS": "over 2.5", "r²SCAN": "over 2.5"}, "Marcus's_barrier_eV": {"HSE06": "over 2.5", "DD-r²SCAN": "over 2.5", "HISS": "over 2.5", "r²SCAN": "over 2.5"}, "emitted_light_eV": {"HSE06": 4.11, "DD-r²SCAN": 4.6, "HISS": 4.78, "r²SCAN": 3.32}, "its_width_at_0_K_eV": {"HSE06": 0.51, "DD-r²SCAN": 0.51, "HISS": 0.52, "r²SCAN": 0.49}, "doubts_on_the_cross_section": "In HSE06 the capture releases over three times its relaxation energy, where one vibration gives far too little, and other routes usually take over. An attractive centre often captures much faster through its hydrogen-like states.", "direct_multiphonon_cross_section_at_300_K_cm²": {"HSE06": "under 1e-24", "DD-r²SCAN": "under 1e-24", "HISS": "under 1e-24", "r²SCAN": "under 1e-24"}, "in_HSE06": {"coupling_eV_per_u½Å": 0.0067, "coupling_taken_at": "Mg_Hf–Cu_i(-2)", "Sommerfeld_factor_at_300_K": 45.0}}, "agreement_between_methods": {"the_level_lies": {"in the gap's upper half": "HSE06, DD-r²SCAN, HISS and r²SCAN"}, "the_lower_barrier_on_the_curves_is": {"the electron's": "HSE06, DD-r²SCAN, HISS and r²SCAN"}, "the_electron's_capture_is": {"not inverted": "HSE06, DD-r²SCAN, HISS and r²SCAN"}, "the_hole's_capture_is": {"inverted": "HSE06, DD-r²SCAN, HISS and r²SCAN"}, "range_of_λ_among_the_hybrids_as_percent_of_its_mean": 8}, "atoms_in_HSE06": {"orbital_that_takes_the_carrier": "By Löwdin's projections at x = 0.5 and one k-point, which can make like atoms differ, it has 21% on Hf1 (mostly d), 17% on Cu1 (mostly s), 16% on Hf2 (mostly d), 10% on Hf3 (mostly d) and 6% on O2 (mostly p), and 4% on the half of the atoms that is furthest from the defect.", "bonds_and_near_distances_that_change_most_Å_from_-2_to_-3": ["O7–Cu1 2.394 → 2.506", "Hf2–Cu1 2.677 → 2.569", "O2–Cu1 1.931 → 2.012", "O13–Hf2 2.182 → 2.254", "Hf4–O7 2.085 → 2.025", "Hf1–O12 2.147 → 2.207"], "columns": "atom | place at x = 0, in Å from the defect's middle | move to x = 1, in Å | moments at x = 0 and 1, in μB | Bader charges likewise", "nearest_atoms": ["Mg1 | 1.15 -0.05 -0.52 | -0.01 -0.01 -0.01 | 0.00 0.00 | 1.76 1.76", "Cu1 | -1.15 0.05 0.52 | -0.04 -0.02 -0.08 | 0.20 0.00 | 0.28 -0.07", "O1 | -0.13 1.68 0.37 | 0.01 -0.03 -0.01 | 0.01 0.00 | -1.36 -1.37", "O2 | -0.56 -1.27 -0.77 | 0.07 -0.08 -0.09 | 0.07 0.00 | -1.35 -1.37", "O3 | 2.17 -1.54 -1.55 | 0.02 0.00 -0.01 | 0.00 0.00 | -1.43 -1.43", "O4 | 2.63 1.19 -1.32 | 0.00 0.00 0.00 | 0.00 0.00 | -1.45 -1.46", "O5 | 0.25 0.71 -2.26 | 0.00 0.00 -0.01 | 0.00 0.00 | -1.39 -1.39", "O6 | 1.67 -1.42 1.13 | 0.00 0.00 0.00 | 0.00 0.00 | -1.44 -1.44", "O7 | -3.08 1.18 1.38 | -0.07 0.07 0.03 | 0.06 0.00 | -1.41 -1.41", "O8 | 2.20 1.18 1.42 | 0.01 0.00 0.01 | 0.00 0.00 | -1.41 -1.41", "O9 | -2.54 1.20 -1.26 | 0.01 0.02 -0.03 | 0.01 0.00 | -1.42 -1.42", "Hf1 | -2.38 -0.37 2.76 | 0.02 0.02 -0.08 | 0.20 0.00 | 2.61 2.54", "O10 | -1.22 -1.99 2.13 | -0.03 -0.06 0.06 | 0.04 0.00 | -1.36 -1.36", "O11 | -0.63 0.72 3.03 | 0.01 0.01 0.01 | 0.01 0.00 | -1.37 -1.37", "Hf2 | -1.91 -2.49 0.18 | 0.01 0.07 0.03 | 0.12 0.00 | 2.65 2.55", "Hf3 | -4.09 0.05 -0.26 | 0.07 -0.01 0.03 | 0.07 0.00 | 2.73 2.66", "O12 | -1.61 -1.01 4.66 | 0.00 0.01 -0.01 | 0.00 0.00 | -1.36 -1.36", "Hf4 | -4.60 2.23 2.33 | -0.03 0.01 0.03 | 0.02 0.00 | 2.75 2.74", "O13 | -2.57 -3.98 -1.27 | -0.01 0.00 -0.01 | 0.00 0.00 | -1.41 -1.41"]}, "curves_in_HSE06": {"columns": "x | Q in u½Å | the cell's energy in eV above its own minimum, of Mg_Hf–Cu_i(-2) | of Mg_Hf–Cu_i(-3). Brackets mark a point that the curve leaves out, as one charge's electrons are changing their state there or before it, and a dash one that wasn't obtained.", "points": ["-3.51 | -8.77 | (5.181) | –", "-1.65 | -4.13 | (1.048) | –", "-0.98 | -2.44 | 0.557 | (1.718)", "-0.45 | -1.13 | 0.130 | (1.193)", "0.00 | 0.00 | 0.000 | 0.640", "0.25 | 0.62 | 0.043 | 0.375", "0.50 | 1.25 | 0.174 | 0.172", "0.75 | 1.87 | 0.395 | 0.044", "1.00 | 2.50 | 0.710 | 0.000", "1.45 | 3.61 | 1.508 | 0.149", "1.89 | 4.72 | 2.606 | 0.608", "2.34 | 5.85 | 4.030 | 1.406", "2.81 | 7.03 | 5.844 | 2.604"]}, "host_crystal": {"primitive_cell_Å": ["5.1136 0.0000 -0.0068", "0.0000 5.1816 0.0000", "-0.8647 0.0000 5.2237"], "supercell_matrix": [[-1, 2, -1], [1, 2, 1], [2, -1, -1]], "nearest_image_Å": 12.4, "means_over_directions_in_r²SCAN": {"optical_permittivity": 4.55, "static_permittivity": 17.6, "mean_longitudinal_optical_phonon_meV": 83}, "masses_of_one_band_and_valley_in_HSE06": {"electron": {"density_of_states": 1.6, "harmonic_mean": 1.3}, "hole": {"density_of_states": 3.1, "harmonic_mean": 2.7}}}, "notes_on_the_results": {"notes_with_values_in_HSE06_unless_they_name_another_method": ["Mg_Hf–Cu_i(-2) is never the lowest charge (a negative U), by at least 0.26 eV: -1 and -3 are equal at 5.35 eV from the valence band's edge."]}, "run_times": ["HSE06 relaxation and search for lower electronic states in our DFT code, 3 runs (145 atoms): 32 to 37 s each on one H100.", "HSE06 in our DFT code: both charges' relaxations, the points of both curves, and the searches for lower electronic states (145 atoms): 281 s on one H100.", "HSE06 relaxation of the perfect supercell, and band edges in the primitive cell, in our DFT code (144 atoms): 19 s on one H200.", "HSE06 electron–phonon couplings with the band edges in our DFT code (145 atoms): 177 s on one H100.", "DD-r²SCAN in our DFT code: both charges' relaxations, the points of both curves, and the searches for lower electronic states (145 atoms): 392 s on one H100.", "DD-r²SCAN relaxation of the perfect supercell, and band edges in the primitive cell, in our DFT code (144 atoms): 17 s on one H200.", "HISS in our DFT code: both charges' relaxations, the points of both curves, and the searches for lower electronic states (145 atoms): 352 s on one H100.", "HISS relaxation of the perfect supercell, and band edges in the primitive cell, in our DFT code (144 atoms): 49 s on one H200.", "r²SCAN in our DFT code: both charges' relaxations, the points of both curves, and the searches for lower electronic states (145 atoms): 3,509 s on 32 vCPUs (Intel Xeon Platinum 8488C).", "r²SCAN relaxation of the perfect supercell, and band edges in the primitive cell, in our DFT code (144 atoms): 20 s on 32 vCPUs (AMD EPYC)."]}